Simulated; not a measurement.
{"material": "amorphous Zn₆₀In₂₄W₁₆ oxide", "family": "amorphous oxide semiconductors", "design": {"base": "Zn", "second": "W", "second_percent": 16, "third": "In", "third_percent": 24, "fourth": null, "fourth_percent": 0}, "nominal_atomic_percent": {"In": 9.84, "O": 59.02, "W": 6.56, "Zn": 24.59}, "method": "The learned potential PET-MAD-S 1.6 cooled 6 melts of about 102 atoms (starting temperature 2700 to 3300 K) at 59 to 72 K/ps, with its pressure corrected to DFT's, to 45% of their starting temperature, and then to 300 K in a few ps. r²SCAN+rVV10 then relaxed each glass's atoms and volume at 0 K. Springs kept the hot anions from pairing. So fast a quench leaves more disorder than a real glass has, and the composition may really crystallise or unmix. VASP then calculated the cells in r²SCAN+rVV10 at one k-point, without spin. A cell counts as relaxed if no force is over 0.15 eV/Å. A learned potential proposes how the ions follow a strain or a field, and directions in which it slides are pinned. That can leave one cell's modulus a fifth too high. The moduli are Voigt's averages, an upper bound. Neighbours are counted within 1.32 times the cation's usual distance to its three nearest anions, and their means are over the cations. The mean bond length averages each kind of bond's median. The formation energy is from the elements' crystals and molecules, whose runs had their own cutoff and k-meshes, with no correction. The electrons' responses are plain r²SCAN's. ε∞ is from our DFT code, by perturbation theory on a 3×3×3 mesh, with the cells as VASP had relaxed them. The ions' part of κ is VASP's, with Born charges from a finite field at one k-point. The spectrum is VASP's, of independent electrons on a 3×3×3 mesh, with the empty bands raised by HSE06's shift. Tauc's line is fitted where α is 30,000 to 200,000 per cm, and no gap is given where it ends well below the cells' lowest transitions. The index is at 633 nm, from our DFT code's ε∞, with that spectrum's dispersion.", "check_against_measurements": {"summary": "Against measurements on dense films and bulk glasses of oxides and oxynitrides, this method's mean error, and its root-mean-square error in a change, were: density 1% low and 5% (45 cases); Young's modulus 18% low and 21% (29 cases); index 1% high and 3% (34 cases); dielectric constant κ 3% low and 37% (76 cases); Tauc gap 13% low and 23% (31 cases, and 1 with no value). Over amorphous materials of all sorts, they were 1% high and 2% for 50 bond lengths, and 1% high and 13% for 53 coordination numbers. No formation energy or thermal conductivity was compared. Those cases had ε∞ from VASP's finite field at one k-point, so the index and κ with our DFT code's ε∞ haven't been compared with measurements.", "properties": {"density": {"bar": "met", "least_change_taken_as_resolved": "12%"}, "Young's modulus": {"bar": "missed, with an error in a change of 21% (23% among films), against a bar of 11% and 64% for predicting no change", "least_change_taken_as_resolved": "26%"}, "refractive index": {"bar": "missed, with an error in a change of 4.1% among films, against a bar of 3.5% and 19% for predicting no change", "least_change_taken_as_resolved": "7%"}, "dielectric constant κ": {"bar": "missed, with an error in a change of 37% (45% among films), against a bar of 15% and 90% for predicting no change", "least_change_taken_as_resolved": "57%"}, "mean bond length": {"bar": "missed, with an error in a change of 2.7% among films, against a bar of 2% and 22% for predicting no change", "least_change_taken_as_resolved": "4%"}, "mean coordination number": {"bar": "missed, with an error in a change of 13% (15% among films), against a bar of 10% and 69% for predicting no change", "least_change_taken_as_resolved": "17%"}}}, "density_g_per_cm3": {"mean": 6.398, "standard_error": 0.06, "cells": 6}, "youngs_modulus_gpa": {"mean": 86.923, "standard_error": 5.844, "cells": 6}, "refractive_index": {"mean": 2.131, "standard_error": 0.005, "cells": 4}, "static_dielectric_constant": {"mean": 17.066, "standard_error": 0.059, "cells": 4}, "tauc_gap_ev": {"mean": 3.269, "standard_error": 0.059, "cells": 4}, "mean_coordination": {"mean": 4.78, "standard_error": 0.055, "cells": 6}, "mean_bond_length_angstrom": {"mean": 2.019, "standard_error": 0.002, "cells": 6}, "formation_energy_ev_per_atom": {"mean": -1.801, "standard_error": 0.007, "cells": 6}, "reuss_lower_bound_on_youngs_modulus_gpa": 77.663, "neighbours": {"In": {"O": {"number": 5.667, "median_distance_angstrom": 2.16}}, "O": {"In": {"number": 0.944, "median_distance_angstrom": 2.16}, "W": {"number": 0.589, "median_distance_angstrom": 1.873}, "Zn": {"number": 1.786, "median_distance_angstrom": 1.992}}, "W": {"O": {"number": 5.3, "median_distance_angstrom": 1.873}}, "Zn": {"O": {"number": 4.287, "median_distance_angstrom": 1.992}}}, "spectrum": {"note": "Near and below the gap it includes the defect states that so fast a quench leaves.", "photon_energy_ev": [2.3, 2.8, 3.3, 3.8, 4.3, 4.8, 5.3, 5.8, 6.3], "epsilon_2": [0.0, 0.0, 0.043, 0.402, 1.149, 2.121, 3.174, 3.724, 3.57]}, "notes_on_the_results": {"remarks": ["HSE06's highest filled and lowest empty levels at Γ, which may be a defect's, lie 3.22, 3.29, 3.13, 3.37 eV apart in the cells. It puts the six levels on each side of the gap 1.15 eV further apart, on average, than r²SCAN does.", "Tauc's line is fitted to the cells' mean r²SCAN spectrum of independent electrons, raised by that much, where α is 30,000 to 200,000 cm⁻¹. α first reaches 10,000 cm⁻¹ at 3.55 eV and 100,000 cm⁻¹ at 4.30 eV.", "The cells' own indices are 2.144, 2.132, 2.128, 2.119, and those cells' mean density is 6.467 g/cm³."]}, "run_times": ["r²SCAN response to a field in our DFT code, 4 runs (99 to 103 atoms): 33 to 34 s each on one H100."]}